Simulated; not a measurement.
{"property": "energy of a planar fault", "host": "Si", "host_structure": "diamond-cubic", "fault": "intrinsic stacking fault on (1 1 1)", "condition": "+3% of normal strain", "series": ["The intrinsic stacking fault on (1 1 1) in diamond-cubic Si, by normal strain"], "definition": "The energy is the excess over the perfect crystal, for each unit of the fault's area. The strain lies along the normal, with the plane's lattice held. Every functional's energy is at r²SCAN's constant normal stress, and counts the work done against that, which is most of the strain's effect, so their agreement on it says little.", "method": "r²SCAN, with plane waves and PAW, in a periodic cell of 28 atoms with no vacuum, and one fault in its 45 Å. The stacking defines the structure, so none was searched for. The atoms and the cell relaxed along the normal, keeping the threefold symmetry. The plane waves faded out smoothly about a cutoff of 300 eV, with Gaussian smearing of 0.01 eV, and energies are taken to zero width. It was relaxed on 7×7×1 k-points, and its energy is on 12×12×1. The DFT code's search for lower electronic states ran on each final structure, and included magnetic ones. HSE06, PBEsol and LDA repeated it as single points on r²SCAN's structures, at 300, 300 and 300 eV. The structures were scaled by 0.998 for PBEsol and 0.992 for LDA, which brings the pure host to that functional's own volume. HSE06 took the coarser mesh, and its energies add r²SCAN's change from that to the finer one. TASK gave band edges alone. There is no spin–orbit coupling, and no vibration or temperature. Neighbours are listed out to 2.88 Å, or to 1.22 times the nearest one's distance if that is more.", "known_errors": "Against measured intrinsic, I2 and single Shockley faults in 20 semiconductors, the median error was 10% (6 mJ/m²) in r²SCAN, 11% in HSE06, 18% in PBEsol and 29% in LDA. r²SCAN missed by a factor of 1.7 to 4.6 in ZnO, where it was low, and in GaN, InN, BeO, ZnS and ZnSe, where it was high. Other stackings' energies weren't checked. Cells half as long again moved 14 faults' energies by 1.2 mJ/m² (0.5%) on average, and at most by 9 (2.5%). The effect of strain or of carriers hasn't been checked against measurements.", "fault_energy_mJ_per_m2": {"r2SCAN": 33.6, "HSE06": 33.9, "PBEsol": 17.9, "LDA": 18.8}, "agreement": "The methods agree on the sign. They span 16, or 61% of their mean size.", "band_edges": {"about": "These are one-electron levels of the repeated cell, with no exciton. Each shift is from the perfect crystal's edge, aligned by the atoms' potentials midway between faults, and a narrowing over the gap means that the bands overlap. r²SCAN looked for the edges at the crystal's valleys and along lines of the plane's zone, and the other functionals took its best k-points, which are in the cell's first two reciprocal vectors. A share is a level's within 4 Å of a fault's middle, where 21% of the atoms lie. A level that the fault binds weakly or repels depends on the faults' spacing. A shift away from the gap comes from the repetition, and a lone fault has none. Against 12 measured falls of an exciton's energy at stacking faults, HSE06's narrowing had a median error of 23% (0.03 eV). It was within 15% for six of seven faults in 4H-SiC and 78% too large for the (4,1) fault, and 31 to 52% too small in GaN, ZnO and GaAs. Other boundaries' levels weren't checked. Cells half as long again moved five narrowings by 0.02 eV (14%) on average, and more than doubled 3C-SiC's, which is polar.", "HSE06": {"perfect_gap_eV": 1.081, "narrowing_eV": 0.022, "last_filled_level": {"shift_eV": 0.059, "share_near_a_fault": 0.6, "k_in_the_plane": [0.0, 0.0]}, "first_empty_level": {"shift_eV": 0.037, "share_near_a_fault": 0.12, "k_in_the_plane": [0.417, 0.0]}}, "r2SCAN": {"perfect_gap_eV": 0.71, "narrowing_eV": 0.018, "last_filled_level": {"shift_eV": 0.055, "share_near_a_fault": 0.58, "k_in_the_plane": [0.0, 0.0]}, "first_empty_level": {"shift_eV": 0.038, "share_near_a_fault": 0.12, "k_in_the_plane": [0.417, 0.0]}}, "TASK": {"perfect_gap_eV": 0.961, "narrowing_eV": 0.01, "last_filled_level": {"shift_eV": 0.054, "share_near_a_fault": 0.55, "k_in_the_plane": [0.0, 0.0]}, "first_empty_level": {"shift_eV": 0.044, "share_near_a_fault": 0.09, "k_in_the_plane": [0.417, 0.0]}}, "agreement_on_the_narrowing": "A method is within 0.01 of zero, so the sign is unsure. They span 0.012, or 72% of their mean size."}, "at_the_fault_r2SCAN": {"energy_for_each_cell_of_the_plane_meV": 26.9, "area_of_that_cell_ang2": 12.84, "on_the_coarser_mesh_mJ_per_m2": 34.8, "expansion_along_the_normal_ang": 0.029, "layers_by_cubic_or_hexagonal_stacking": "cccccchhcccccc", "nearest_inequivalent_atoms": [{"element": "Si", "height_ang": -3.67, "stacking": "cubic", "neighbours_ang": "3 Si at 2.373, 1 Si at 2.406", "bader_charge_e": 0.01}, {"element": "Si", "height_ang": -2.84, "stacking": "hexagonal", "neighbours_ang": "3 Si at 2.373, 1 Si at 2.423", "bader_charge_e": -0.01}, {"element": "Si", "height_ang": -0.42, "stacking": "hexagonal", "neighbours_ang": "3 Si at 2.374, 1 Si at 2.423", "bader_charge_e": 0.0}]}, "perfect_crystal_r2SCAN": {"space_group": "Fd-3m (227)", "unstrained_cell_to_which_the_indices_refer": {"a_ang": 5.444, "b_ang": 5.444, "c_ang": 5.444, "alpha": 90.0, "beta": 90.0, "gamma": 90.0}, "bulk_modulus_at_fixed_shape_and_sites_GPa": 97, "unstrained_gap_eV": 0.77, "stress_xx_yy_zz_GPa_tension_positive": [1.1, 1.1, 5.8], "atoms": [{"element": "Si", "neighbours_ang": "3 Si at 2.373, 1 Si at 2.408", "bader_charge_e": 0.0}]}, "structure_r2SCAN": {"space_group": "P-3m1 (164)", "cell_ang": [[3.85, 0.0, 0.0], [1.925, 3.334, 0.0], [0.0, 0.0, 45.357]], "atoms_ang": ["Si 0.000 0.000 -0.015", "Si 0.000 0.000 2.393", "Si 3.850 2.223 3.223", "Si 3.850 2.223 5.631", "Si 1.925 1.111 6.460", "Si 1.925 1.111 8.868", "Si 0.000 0.000 9.698", "Si 0.000 0.000 12.106", "Si 3.850 2.223 12.935", "Si 3.850 2.223 15.343", "Si 1.925 1.111 16.172", "Si 1.925 1.111 18.578", "Si 0.000 0.000 19.409", "Si 0.000 0.000 21.832", "Si 1.925 1.111 22.665", "Si 1.925 1.111 25.089", "Si 0.000 0.000 25.920", "Si 0.000 0.000 28.326", "Si 3.850 2.223 29.155", "Si 3.850 2.223 31.563", "Si 1.925 1.111 32.392", "Si 1.925 1.111 34.800", "Si 0.000 0.000 35.630", "Si 0.000 0.000 38.038", "Si 3.850 2.223 38.867", "Si 3.850 2.223 41.275", "Si 1.925 1.111 42.105", "Si 1.925 1.111 44.513"]}, "run_times": ["r²SCAN relaxation of the perfect crystal, in the DFT code (2 atoms): 6 s on 8 vCPUs (AMD EPYC).", "r²SCAN relaxation of a fault, with single points of it and of the perfect crystal, in the DFT code (28 atoms): 68 s on 16 vCPUs (AMD EPYC).", "HSE06 single points on r²SCAN's structures, in the DFT code (28 atoms): 19 s on one H200.", "PBEsol search for the perfect crystal's volume, in the DFT code (2 atoms): 4 s on 8 vCPUs (AMD EPYC).", "PBEsol single points on r²SCAN's structures, in the DFT code (28 atoms): 30 s on 16 vCPUs (AMD EPYC).", "LDA search for the perfect crystal's volume, in the DFT code (2 atoms): 4 s on 8 vCPUs (AMD EPYC).", "LDA single points on r²SCAN's structures, in the DFT code (28 atoms): 35 s on 16 vCPUs (AMD EPYC).", "TASK single points on r²SCAN's structures, in the DFT code (28 atoms): 54 s on 16 vCPUs (AMD EPYC)."]}